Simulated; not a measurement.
{"material": "amorphous Fe₇₃B₂₇", "nominal_atomic_percent": {"B": 27.0, "Fe": 73.0}, "how_its_cells_were_made": "The learned potential PET-OMat-S 1.0 cooled 4 melts of about 100 atoms (starting temperature 2400 to 2600 K) at 67 to 73 K/ps, with its pressure corrected to DFT's, to 45% of their starting temperature, and then to 300 K in a few ps. VASP, in r²SCAN at one k-point, with collinear spin from a ferromagnetic start, then relaxed each glass's atoms and volume at 0 K. So fast a quench leaves more disorder than a real glass has, and the composition may really crystallise or unmix.", "cell": "Number 2 of 4. One cell's values scatter about the glass's.", "atoms_in_the_cell": {"B": 28, "Fe": 75}, "structure": {"method": "A learned potential's quench, relaxed in r²SCAN by VASP.", "cubic_cell_side_angstrom": 10.097, "positions_angstrom": {"B": [[5.64, 1.31, 4.84], [8.24, 6.9, 8.4], [0.44, 5.49, 9.4], [8.58, 0.69, 6.53], [4.69, 9.76, 1.98], [5.32, 4.74, 6.81], [3.78, 1.97, 9.36], [5.46, 3.52, 2.14], [2.97, 9.31, 7.88], [1.97, 8.29, 5.13], [6.9, 6.42, 3.48], [2.1, 7.82, 1.64], [8.57, 6.44, 6.72], [2.57, 3.21, 8.83], [5.77, 9.65, 9.09], [9.56, 1.32, 3.7], [9.99, 8.87, 8.58], [4.47, 6.39, 6.67], [3.61, 4.84, 3.97], [9.23, 4.54, 2.71], [8.05, 8.41, 1.21], [2.13, 1.12, 5.64], [5.49, 7.46, 3.96], [6.35, 8.83, 7.61], [7.52, 1.47, 1.04], [2.28, 1.73, 2.43], [7.49, 2.79, 8.54], [3.82, 5.74, 0.61]], "Fe": [[4.09, 5.7, 8.64], [3.88, 10.06, 9.77], [7.47, 0.58, 8.29], [5.6, 5.64, 4.97], [0.39, 6.08, 1.88], [8.59, 7.86, 3.17], [9.34, 7.26, 10.04], [2.39, 1.17, 7.84], [1.41, 5.22, 4.38], [4.87, 0.44, 7.51], [7.03, 8.09, 9.51], [6.21, 7.89, 2.04], [1.95, 5.12, 7.9], [1.35, 0.07, 3.9], [7.9, 5.99, 1.62], [1.6, 9.2, 9.51], [1.95, 1.93, 0.3], [3.92, 2.0, 5.9], [3.69, 8.42, 3.24], [5.91, 1.86, 9.54], [5.13, 5.57, 2.44], [5.17, 8.17, 5.89], [2.54, 7.34, 7.01], [4.52, 8.02, 8.3], [7.37, 7.51, 5.28], [4.22, 3.19, 7.78], [3.37, 9.58, 5.77], [0.15, 8.75, 1.61], [5.93, 6.07, 0.05], [6.36, 9.94, 0.87], [0.52, 3.37, 8.71], [6.15, 1.71, 2.7], [7.72, 1.89, 4.72], [7.18, 4.23, 3.36], [8.87, 2.22, 9.86], [1.02, 9.38, 6.71], [7.03, 3.74, 0.7], [8.93, 9.57, 4.83], [2.72, 5.94, 2.33], [3.39, 3.56, 2.36], [6.75, 10.03, 5.98], [7.49, 4.55, 6.04], [1.13, 7.67, 3.45], [0.93, 3.43, 2.38], [2.29, 2.85, 4.33], [9.59, 4.26, 0.66], [8.86, 5.8, 4.28], [4.49, 3.82, 0.22], [8.61, 2.59, 2.38], [8.55, 4.9, 8.57], [2.06, 6.82, 9.87], [4.13, 7.84, 0.74], [1.52, 3.05, 6.59], [4.2, 1.62, 1.32], [0.01, 7.47, 5.51], [8.49, 8.63, 7.26], [8.2, 0.07, 2.54], [3.38, 6.76, 4.78], [8.89, 2.75, 7.07], [3.39, 4.66, 6.01], [2.04, 4.51, 0.34], [3.83, 0.92, 3.69], [6.05, 9.57, 3.77], [0.3, 1.06, 1.74], [0.16, 1.37, 5.61], [6.48, 6.51, 7.46], [6.23, 4.28, 8.53], [5.15, 3.33, 4.34], [2.5, 9.85, 1.72], [9.63, 3.45, 4.57], [10.05, 0.87, 8.2], [0.01, 5.01, 6.45], [8.89, 9.84, 10.07], [0.21, 6.98, 7.9], [6.31, 2.41, 6.73]]}}, "density": {"method": "The volume that VASP's r²SCAN gave after the learned potential's quench.", "known_error": "Against 31 measured amorphous metals it was 3% high on average, and its root-mean-square error in a change was 9%.", "g_per_cm3": 7.24}}